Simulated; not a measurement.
{"formula": "Rb3Pr2NdO6", "space_group": "C2/m", "property": "effective masses", "method": {"name": "r²SCAN without spin–orbit coupling or phonons, as the bare bands' conductivity masses, averaged over each edge's carriers at 300 K", "program": "Our DFT code and BoltzTraP2 26.3.1"}, "notes": ["A carrier's mass is the harmonic mean over directions.", "The distance to the next band is the least at one k-point, among the states within 0.1 eV of the edge.", "Real 4f levels, which are left out, can lie within the gap, and then take the place of a band edge.", "Coordinates of k are in the reciprocal axes of the conventional cell.", "The remaining notes are on the crystal's structure and ground state.", "Pr and Nd are calculated as trivalent, with their 4f electrons held in the core, so those moments and levels are left out. Their PAW files are pslibrary's, regenerated with an added f projector that was set by agreement with VASP.", "Pr's filled 4f level can really lie above the anions' bands, and narrow the gap greatly.", "The gap in r²SCAN is usually too narrow, unless a real 4f level lies inside it."], "caution": "Some of these results are doubtful; see the notes after them.", "values": {"electron_mass_mₑ": 0.62, "electron_density_of_states_mass_mₑ": 1.4, "effective_density_of_conduction_states_at_300_K_per_cm3": 4e+19, "conduction_bottom_at": "zone-boundary point k = (0, 1, 0)", "distance_to_the_next_conduction_band_eV": 0.71, "hole_mass_mₑ": 3.2, "hole_masses_by_direction_mₑ": {"at 12° from a": 2.6, "along b": 2.9, "at 12° from the normal to the ab plane": 5.2}, "hole_density_of_states_mass_mₑ": 12, "effective_density_of_valence_states_at_300_K_per_cm3": 1e+21, "valence_top_at": "Γ", "distance_to_the_next_valence_band_eV": 0.0}, "structure": {"cell": {"a": 6.36, "b": 11.016, "c": 6.902, "beta": 107.89}, "sites": [["Rb", "2a", 0, 0, 0], ["Rb", "4g", 0, 0.3336, 0], ["Pr", "4h", 0, 0.1667, 0.5], ["Nd", "2d", 0, 0.5, 0.5], ["O", "4i", 0.2303, 0, 0.6835], ["O", "8j", 0.2266, 0.3346, 0.6835]], "relaxed_in": "r²SCAN", "starting_structure": "a calculated one from the Alexandria database"}, "ground_state": {"method": "r²SCAN", "program": "our DFT code", "energy_above_hull_meV_per_atom": 0, "magnetic_order_without_4f_moments": "none"}, "notes_on_the_results": {"notes": ["Two bands meet at the valence top, to within 5 meV."], "on_the_method": {"known_error": "We have no test on bands as narrow as its holes', whose masses depend strongly on the functional, and whose real carriers often hop as small polarons."}}, "run_times": {"this_property": ["Our DFT code, r²SCAN single point with band energies, 5 runs (12 atoms, 36 k-points): from 6 s (bands at 77 k-points) to 19 s (bands at 320 k-points) on 16 vCPUs, summing to 49 s.", "BoltzTraP2, band interpolation and Boltzmann transport (12 atoms, 10 bands, 594 irreducible k-points): 9 s on 4 vCPUs (AMD EPYC).", "Together these used 14 vCPU-minutes."]}}